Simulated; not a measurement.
{"formula": "MgZnS2", "space_group": "Cm", "property": "band gap under pressure", "method": {"name": "r²SCAN, from cells of slightly less and more volume with the shape and atoms relaxed, at 0 K", "program": "dft", "known_error": "In our tests of r²SCAN on nine mostly stiff crystals without moments, the gap's dE/d ln V was on average 1.0 eV from the measured one and its dE/dP 7 meV per GPa, though a soft crystal's error per GPa can be many times that."}, "notes": ["The remaining notes are on the crystal's structure and ground state.", "The gap in r²SCAN is typically 20 to 30% too narrow, by our tests."], "values": {"gap_slope_with_pressure_meV_per_GPa": 68.2, "gap_slope_with_log_volume_eV": -4.66, "least_direct_gap_slope_with_log_volume_eV": -4.66, "hydrostatic_bulk_modulus_GPa": 68.3}, "structure": {"cell": {"a": 12.955, "b": 3.899, "c": 6.781, "beta": 99.9}, "sites": [["Mg", "2a", 0, 0, 0], ["Mg", "2a", 0.2462, 0, 0.7398], ["Zn", "2a", 0.4947, 0, 0.4924], ["Zn", "2a", 0.7485, 0, 0.249], ["S", "2a", 0.1913, 0, 0.0678], ["S", "2a", 0.4372, 0, 0.8008], ["S", "2a", 0.6784, 0, 0.5451], ["S", "2a", 0.9322, 0, 0.3161]], "relaxed_in": "r²SCAN", "starting_structure": "a calculated one from the Alexandria database"}, "ground_state": {"method": "r²SCAN", "program": "dft", "energy_above_hull_meV_per_atom": 28, "band_gap_eV": 3.3, "magnetic_order": "none"}, "notes_on_the_results": {"notes": ["With 2% less and more volume (steps of 0.02 in ln V), and the shape and atoms relaxed, the pressure changes by +1.42 and −1.31 GPa, which is a bulk modulus of 68.3 GPa. Each 1% of volume changes a by 0.33%, b by 0.35% and c by 0.33%, and the angles too.", "The r²SCAN gap changes by +93 meV when squeezed and by −93 meV when stretched, so dE/d ln V is −4.66 eV and dE/dP is 68.2 meV per GPa.", "The gap stays direct, so the least direct gap has nearly the same slope."]}, "run_times": {"this_property": ["r²SCAN relaxation in a fixed cell, 7 runs (8 atoms, 240 k-points): from 8 s (1 step) to 19 s (4 steps) on 16 vCPUs (AMD EPYC), summing to 1.7 min.", "r²SCAN single point with band energies, 3 runs (8 atoms, 60 k-points): from 11 s (bands at 42 k-points) to 13 s (bands at 63 k-points) on 4 vCPUs (AMD EPYC), summing to 36 s.", "Together these used 29 vCPU-minutes."]}}